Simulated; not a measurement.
{"property": "capture of carriers at a defect's level", "host": "wurtzite AlN", "formula": "AlN", "space_group": "P6_3mc", "defect": "Ge on a site of Al next to Y on a site of Al", "symbol": "Ge_Al–Y_Al", "level": "(0/-1)", "method": "Every value is calculated by DFT, and not measured, in our plane-wave PAW DFT code. Each is under its method's name: the screened hybrid HSE06; DD-r²SCAN, which is r²SCAN with a share of 1/ε∞ = 0.236 of unscreened exact exchange; the middle-range hybrid HISS; or plain r²SCAN, whose gap is too narrow. The cell has 160 sites, on r²SCAN's lattice, with one mean-value k-point and smooth cutoffs centred on 480 eV (HSE06 and HISS) and 510 eV (DD-r²SCAN and r²SCAN). Each charge's start came from a search of many sites, shapes and spins in r²SCAN and HSE06, on an earlier build. HSE06 relaxed those starts. To find two states that a downhill path joins, one charge's structure is then given the other charge and relaxed. Each method relaxed both states at those spins, and followed each along the line through the minima, with closed shells kept unpolarised. Lower electronic states were searched for at both minima's structures, and not at the other points. The points take a looser SCF tolerance than the default, which moved a test's energy by under 0.2 meV. Where the carrier leaves its orbital on the defect, the difference of the two curves is extended as a straight line. Levels have Kumagai and Oba's correction (Phys. Rev. B 89, 195205), and count from that method's own band edges. The ions beyond the cell are added, as a second vibration that a point charge displaces, to the relaxation energies, Huang–Rhys factors, light, barriers and cross-sections. Cross-sections follow Alkauskas, Yan and Van de Walle (Phys. Rev. B 90, 075202), on each method's anharmonic curves. All take HSE06's electron–phonon coupling with the bands within 26 meV of the edge, uncorrected for the cell's charge, and a point charge's Sommerfeld factor at HSE06's harmonic mean mass. That analysis is by our own code. There is no spin–orbit coupling, dispersion term, vibrational entropy or narrowing of the gap by vibrations.", "lab_check": {"result": "This kind missed most of the marks that were set before it was compared with measurements. Only its levels passed. The figures are HSE06's, mostly for Si, Ge and GaN, and no gate oxide or silicon nitride was checked.", "levels": "Passed in HSE06 and DD-r²SCAN, and missed in the other two. 55 of 57 were found, and missed by 0.13 eV on average (10% of the gap), and by up to 0.67. DD-r²SCAN's missed by 0.13, HISS's by 0.18 and r²SCAN's by 0.28. Differences within a host missed by 0.14 eV, which is 90% of their mean size, though those over 0.2 eV had the right sign in 93% of pairs. The only three in oxides (Ga₂O₃ and ZnO) were all about 0.4 eV too shallow (34 to 71% of their depth). HSE06's gaps of GaN and AlN are 8% too narrow, and the other hybrids' 5 to 16% too wide. Oxides' gaps may be further off.", "relaxation_energies": "Missed. 20 were too large by 0.17 eV on average (53% of the measured mean), as an offset and not a factor, and the other hybrids' were larger still. In GaN about 0.07 eV of that comes from how the measured ones are defined. Changes within a host were good to 28%, and those over 0.1 eV had the right sign in 96% of pairs. Ten phonon energies were 37% too low, largely as they leave out the ions beyond the cell.", "light": "Missed. All 16 energies were too low, by 0.45 eV on average (17%; DD-r²SCAN's missed by 12% and HISS's by 11%) and by up to 1.3 in ZnO, though changes over 0.2 eV within a host all had the right sign. Ten widths in GaN were within 11% on average, but their order was unreliable.", "cross_sections": "Missed badly. 30 of 44 got a value. The 16 that release under three times their relaxation energy were off by a median factor of 10, and by up to 10⁵. The other 14 were off by a median factor of about 6,000, and by up to 10¹⁰ or more, nearly all too low, as were all 7 at attractive centres.", "barriers": "Missed. The cross-sections' own had a value for only 11, which missed by 0.02 eV on average, or as much as their size. Of the 16 classical barriers on the curves, 8 were under 0.1 eV, and the rest were 0.12 to 2.3 eV. So a high barrier or a small cross-section here doesn't show that the real capture is slow."}, "known_error": "A random sample, of 69 levels of 25 defects, was repeated in HSE06 in a cell about twice as large, at one k-point. In gaps over 2 eV the levels moved by 0.3% of the gap on average, the relaxation energies by 1.5% of their mean and the barriers by 5% of theirs. In narrower gaps those were 1.3%, 7% and 27%, the last mostly in a few cases. Cross-sections typically moved under twofold, but at worst by over 10⁵ (in Ge). By the later, fuller set of those repeats, about one in nine distances between the minima, and one in seven Huang–Rhys factors, moved by 10% or more. Searching 26 crossings in all coordinates changed their barriers by about 20% of their mean, and lowered 5 by over 0.1 eV. In a small cell, VASP's HSE06 repeated 172 sums of the two relaxation energies to 0.3% of their mean in the wider gaps, and to 0.5% in the narrower. In one more it ended in another electronic state, and was 55% higher. A barrier that rests on an extended curve is rough. Searching 61 defects again, with three times the random moves, found a lower state at 7 of their 183 stable charges (4%).", "definitions": "Q is the mass-weighted distance along the straight line from the higher charge's minimum (x = 0) to the lower's (x = 1). A charge's relaxation energy is its energy at the other's structure above its own minimum. Its phonon energy is from the cell's curvature along Q about that minimum, and its Huang–Rhys factor counts the phonons in its relaxation. A barrier on the curves is the least classical energy at which the two states meet, with the carrier at its band's edge. Tunnelling or a crossing off the line can make a real activation energy far lower, and a repulsive centre's field adds to it. Marcus's is (released − λ)²/4λ, for the mean relaxation energy λ, where the two are within twofold. A capture is inverted if it releases more than the final charge's relaxation energy. Light's energies are vertical ones, between the level and that band's edge. They're given where they lie in the gap and both charges keep the carrier on the defect, and don't show that it glows. A width is at half height, for a Gaussian. It takes one vibration along the line for all those in the cell, and so is narrower than they would give wherever soft and stiff ones both take part. A cross-section is for direct capture by many phonons alone, into one final structure, and is the coefficient over √(3kT/m), with the density-of-states mass. It leaves out capture through excited or hydrogen-like states, other vibrations, Auger capture and light, so a real one can be far larger. The carrier is taken to be in its band, though many oxides trap holes by themselves. A host's atom between the sites, with an empty site beside it, has sometimes just swung aside by about 1 Å, with its bonds whole. A small v is a vacancy.", "notes_with_values_in_HSE06_unless_they_name_another_method": ["Some of these results are doubtful; see the notes after them."], "band_gap_eV": {"HSE06": 5.59, "DD-r²SCAN": 6.65, "HISS": 6.62, "r²SCAN": 4.91}, "level_above_valence_band_eV": {"HSE06": 4.1, "DD-r²SCAN": 4.67, "HISS": 4.6, "r²SCAN": 3.57}, "distance_between_the_minima_u½Å": {"HSE06": 4.5, "DD-r²SCAN": 4.62, "HISS": 4.66, "r²SCAN": 4.48}, "longest_move_of_an_atom_Å": {"HSE06": 0.91, "DD-r²SCAN": 0.92, "HISS": 0.93, "r²SCAN": 0.91}, "part_of_each_relaxation_energy_from_ions_beyond_the_cell_eV": 0.2, "states": [{"charge": 0, "net_spin_μB": 1, "structure_in_HSE06": "One Ge lies on a 4-fold site of Al, with 4 N at 1.91 to 2.23 Å. One Y lies on a 4-fold site of Al, with 5 N at 2.15 to 3.06 Å. Those two atoms are 2.89 Å apart.", "relaxation_energy_eV": {"HSE06": 1.63, "DD-r²SCAN": 1.71, "HISS": 1.76, "r²SCAN": 1.56}, "phonon_energy_meV": {"HSE06": 52, "DD-r²SCAN": 54, "HISS": 55, "r²SCAN": 51}, "Huang_Rhys_factor": {"HSE06": 29.0, "DD-r²SCAN": 30.0, "HISS": 30.0, "r²SCAN": 28.0}}, {"charge": -1, "net_spin_μB": 0, "structure_in_HSE06": "One N lies between the sites, with 3 Al at 1.77 to 1.95 Å and 1 Y at 2.11 Å. One Ge lies on a 4-fold site of Al, with 3 N at 1.96 to 2.01 Å. One Y lies on a 4-fold site of Al, with 5 N at 2.11 to 3.06 Å. A 4-fold site of N is empty, 1.05 Å from the N, 1.85 Å from the Ge and 1.74 Å from the Y.", "relaxation_energy_eV": {"HSE06": 1.5, "DD-r²SCAN": 1.56, "HISS": 1.62, "r²SCAN": 1.43}, "phonon_energy_meV": {"HSE06": 58, "DD-r²SCAN": 59, "HISS": 59, "r²SCAN": 57}, "Huang_Rhys_factor": {"HSE06": 24.0, "DD-r²SCAN": 25.0, "HISS": 26.0, "r²SCAN": 23.0}}], "electron_capture": {"reaction": "Ge_Al–Y_Al(0) + e⁻ → Ge_Al–Y_Al(-1)", "centre": "neutral", "energy_released_eV": {"HSE06": 1.49, "DD-r²SCAN": 1.98, "HISS": 2.02, "r²SCAN": 1.33}, "barrier_on_the_curves_eV": {"HSE06": 0.0, "r²SCAN": 0.01}, "Marcus's_barrier_eV": {"HSE06": 0.0, "DD-r²SCAN": 0.02, "HISS": 0.02, "r²SCAN": 0.0}, "emitted_light_eV": {"DD-r²SCAN": 0.42, "HISS": 0.41}, "absorbed_light_that_frees_the_carrier_eV": {"HSE06": 3.13, "DD-r²SCAN": 3.69, "HISS": 3.78, "r²SCAN": 2.89}, "doubts_on_the_cross_section": "A value over 1.4e-13 cm² passes what s-wave scattering allows at 300 K, so it only shows that the capture is very fast.", "direct_multiphonon_cross_section_at_300_K_cm²": {"HSE06": 2.4e-13, "DD-r²SCAN": 2e-14, "HISS": 2.3e-14, "r²SCAN": 2.4e-13}, "its_range_among_the_hybrids_in_decades": 1.1, "in_HSE06": {"coupling_eV_per_u½Å": 0.086, "coupling_taken_at": "Ge_Al–Y_Al(-1)", "Sommerfeld_factor_at_300_K": 1.0, "coefficient_at_300_K_cm³_per_s": 5.2e-06, "cross_section_cm²": {"150 K": 3.6e-13, "450 K": 1.9e-13}, "its_activation_energy_near_300_K_eV": -0.02}}, "hole_capture": {"reaction": "Ge_Al–Y_Al(-1) + h⁺ → Ge_Al–Y_Al(0)", "centre": "attractive", "energy_released_eV": {"HSE06": 4.1, "DD-r²SCAN": 4.67, "HISS": 4.6, "r²SCAN": 3.57}, "barrier_on_the_curves_eV": {"HSE06": "over 2.5", "DD-r²SCAN": "over 2.5", "HISS": "over 2.5", "r²SCAN": "over 2.5"}, "Marcus's_barrier_eV": {"HSE06": 1.03, "DD-r²SCAN": 1.41, "HISS": 1.25, "r²SCAN": 0.73}, "emitted_light_eV": {"HSE06": 2.47, "DD-r²SCAN": 2.96, "HISS": 2.83, "r²SCAN": 2.02}, "its_width_at_0_K_eV": {"HSE06": 0.46, "DD-r²SCAN": 0.47, "HISS": 0.47, "r²SCAN": 0.45}, "absorbed_light_that_frees_the_carrier_eV": {"DD-r²SCAN": 6.23, "HISS": 6.21}, "doubts_on_the_cross_section": "An attractive centre often captures much faster through its hydrogen-like states.", "direct_multiphonon_cross_section_at_300_K_cm²": {"HSE06": "under 1e-24", "DD-r²SCAN": "under 1e-24", "HISS": "under 1e-24", "r²SCAN": 2.4e-23}, "in_HSE06": {"coupling_eV_per_u½Å": 0.041, "coupling_taken_at": "Ge_Al–Y_Al(0)", "Sommerfeld_factor_at_300_K": 16.0}}, "agreement_between_methods": {"the_level_lies": {"in the gap's upper half": "HSE06, DD-r²SCAN, HISS and r²SCAN"}, "the_lower_barrier_on_the_curves_is": {"the electron's": "HSE06, DD-r²SCAN, HISS and r²SCAN"}, "the_electron's_capture_is": {"not inverted": "HSE06 and r²SCAN", "inverted": "DD-r²SCAN and HISS"}, "the_hole's_capture_is": {"inverted": "HSE06, DD-r²SCAN, HISS and r²SCAN"}, "range_of_λ_among_the_hybrids_as_percent_of_its_mean": 8}, "atoms_in_HSE06": {"orbital_that_takes_the_carrier": "By Löwdin's projections at x = 0.5 and one k-point, which can make like atoms differ, it has 29% on Ge1 (mostly s), 23% on N3 (mostly p) and 17% on N7 (mostly p), and 3% on the half of the atoms that is furthest from the defect.", "bonds_and_near_distances_that_change_most_Å_from_0_to_-1": ["Al1–N3 3.103 → 1.948", "N3–Ge1 1.924 → 2.856", "N7–Ge1 2.226 → 2.011", "Al1–N9 1.884 → 2.048", "N3–Y1 2.204 → 2.110", "Al2–N8 1.883 → 1.812"], "columns": "atom | place at x = 0, in Å from the defect's middle | move to x = 1, in Å | moments at x = 0 and 1, in μB | Bader charges likewise", "nearest_atoms": ["Ge1 | 0.76 0.45 -1.14 | -0.08 -0.07 -0.03 | 0.26 0.00 | 1.53 1.06", "Y1 | -0.76 -0.45 1.14 | 0.04 0.03 -0.01 | 0.06 0.00 | 1.98 1.96", "N1 | 0.77 2.24 -1.83 | -0.03 -0.03 -0.05 | 0.04 0.00 | -2.23 -2.25", "N2 | 2.30 -0.46 -1.82 | -0.01 -0.02 -0.06 | 0.03 0.00 | -2.23 -2.25", "N3 | 1.12 0.64 0.74 | -0.06 -0.03 0.91 | 0.13 0.00 | -2.13 -2.33", "N4 | -2.58 0.54 0.58 | 0.00 0.01 -0.01 | 0.00 0.00 | -2.35 -2.37", "N5 | -0.82 -2.54 0.58 | 0.02 0.00 -0.01 | 0.00 0.00 | -2.36 -2.37", "N6 | -0.80 -0.47 3.36 | -0.04 -0.02 0.04 | 0.00 0.00 | -2.37 -2.37", "N7 | -1.04 -0.62 -1.89 | 0.10 0.07 -0.02 | 0.25 0.00 | -2.23 -2.27", "Al1 | 0.77 0.43 3.81 | 0.05 0.03 -0.24 | 0.00 0.00 | 2.48 2.50", "N8 | 0.74 2.23 3.21 | -0.02 0.19 0.16 | 0.00 0.00 | -2.49 -2.47", "Al2 | -0.82 3.11 3.77 | -0.04 0.05 0.05 | 0.00 0.00 | 2.48 2.48", "N9 | 0.76 0.42 5.70 | 0.01 0.01 -0.07 | 0.00 0.00 | -2.48 -2.47"]}, "curves_in_HSE06": {"columns": "x | Q in u½Å | the cell's energy in eV above its own minimum, of Ge_Al–Y_Al(0) | of Ge_Al–Y_Al(-1). Brackets mark a point that the curve leaves out, as one charge's electrons are changing their state there or before it, and a dash one that wasn't obtained.", "points": ["-0.44 | -1.98 | 2.669 | 4.528", "-0.35 | -1.59 | 1.456 | 3.230", "-0.26 | -1.15 | 0.634 | 2.298", "-0.18 | -0.82 | 0.283 | 1.856", "0.00 | 0.00 | 0.000 | 1.298", "0.12 | 0.56 | 0.074 | 1.138", "0.25 | 1.12 | 0.233 | 1.018", "0.38 | 1.69 | 0.415 | 0.878", "0.50 | 2.25 | 0.590 | 0.700", "0.62 | 2.81 | 0.757 | 0.490", "0.75 | 3.37 | 0.927 | 0.272", "0.88 | 3.94 | 1.134 | 0.086", "1.00 | 4.50 | 1.434 | 0.000", "1.17 | 5.27 | 2.214 | 0.289", "1.24 | 5.56 | 2.731 | 0.636", "1.32 | 5.95 | 3.763 | 1.463", "1.40 | 6.29 | 5.128 | 2.678"]}, "host_crystal": {"primitive_cell_Å": ["3.1071 0.0000 0.0000", "-1.5536 2.6908 0.0000", "0.0000 0.0000 4.9789"], "supercell_matrix": [[-4, 0, 0], [1, -2, 2], [2, 5, 0]], "nearest_image_Å": 12.4, "means_over_directions_in_r²SCAN": {"optical_permittivity": 4.24, "static_permittivity": 8.23, "mean_longitudinal_optical_phonon_meV": 113}, "masses_of_one_band_and_valley_in_HSE06": {"electron": {"density_of_states": 0.3, "harmonic_mean": 0.3}, "hole": {"density_of_states": 1.6, "harmonic_mean": 0.64}}}, "notes_on_the_results": {"notes_with_values_in_HSE06_unless_they_name_another_method": ["This Ge_Al–Y_Al(0) lies 0.23 eV above the lowest that was found at that charge, and so is metastable. The level between the two charges' lowest states is at 4.33 eV from the valence band's edge.", "Ge_Al–Y_Al(0) is never the lowest charge (a negative U), by at least 0.26 eV: +1 and -1 are equal at 4.59 eV from the valence band's edge.", "In HSE06, HISS and r²SCAN the bound on the hole's barrier holds only on this straight line. Two parabolas with the mean relaxation energy would cross at under half that height, so a bent path may be far lower.", "In HSE06, DD-r²SCAN, HISS and r²SCAN an atom moves by over 0.6 Å, so one straight vibration describes the change only roughly."]}, "run_times": ["HSE06 relaxation and search for lower electronic states in our DFT code, 4 runs (160 atoms): 23 to 35 s each on one H100.", "HSE06 in our DFT code: both charges' relaxations, the points of both curves, and the searches for lower electronic states (160 atoms): 145 s on one H100.", "HSE06 relaxation of the perfect supercell, and band edges in the primitive cell, in our DFT code (160 atoms): 16 s on one H200.", "HSE06 electron–phonon couplings with the band edges in our DFT code (160 atoms): 97 s on one H100.", "DD-r²SCAN in our DFT code: both charges' relaxations, the points of both curves, and the searches for lower electronic states (160 atoms): 184 s on one H100.", "DD-r²SCAN relaxation of the perfect supercell, and band edges in the primitive cell, in our DFT code (160 atoms): 17 s on one H200.", "HISS in our DFT code: both charges' relaxations, the points of both curves, and the searches for lower electronic states (160 atoms): 228 s on one H100.", "HISS relaxation of the perfect supercell, and band edges in the primitive cell, in our DFT code (160 atoms): 34 s on one H200.", "r²SCAN in our DFT code: both charges' relaxations, the points of both curves, and the searches for lower electronic states (160 atoms): 630 s on 32 vCPUs (Intel Xeon 6975P-C).", "r²SCAN relaxation of the perfect supercell, and band edges in the primitive cell, in our DFT code (160 atoms): 12 s on one H200."]}